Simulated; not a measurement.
{"formula": "Ag3NpF8", "space_group": "I4/mmm", "property": "electric field gradients and quadrupole couplings", "method": {"name": "r²SCAN+U (U = 1 eV on Np)", "program": "dft", "known_error": "In our tests on 74 crystals, none a known magnet or with a U, 83 quadrupole couplings lay typically 10% from the measured ones, but small ones can be far off, and in four salts with nearly degenerate d orbitals Fe's Mössbauer splittings were mostly 1.6 to 3 times too large."}, "notes": ["The gradients are for atoms at rest. Vzz is the tensor's principal value of largest size. A site's number counts its element's sites in the structure's order.", "Spin–orbit coupling is left out, which can move the gradients at and beside Np. In our tests it moved some heavy elements' by next to nothing, and Bi's in Bi₂Se₃ by over half.", "The gradients are those of the magnetic state, whose order, uneven filling of the orbitals or slight distortion can give a site a gradient or an asymmetry that the structure's symmetry forbids. Where it makes a site's atoms differ, the largest is given.", "The remaining notes are on the crystal's structure and ground state.", "The ground state's moments on neptunium are the spins alone, without the orbital moments that spin–orbit coupling brings. The real moments on neptunium, and their order, may be quite different, or they may vanish.", "r²SCAN+U can choose the wrong magnetic order, or give one to a crystal that really has none."], "caution": "Some of these results are doubtful; see the notes after them.", "structure": {"cell": {"a": 5.568, "c": 11.142}, "sites": [["Ag", "2a", 0, 0, 0], ["Ag", "4d", 0, 0.5, 0.25], ["Np", "2b", 0, 0, 0.5], ["F", "16m", 0.2345, 0.2345, 0.3833]], "relaxed_in": "r²SCAN+U (U = 1 eV on Np)", "starting_structure": "a calculated one, made by putting other elements into a structure from the Materials Project or the Crystallography Open Database and relaxing it with the learned potential PET-OMat"}, "values": {"sites": {"Ag1": {"Vzz_1e21_V_per_m2": -9.31, "asymmetry": 0.0, "Vzz_axis": "along c"}, "Ag2": {"Vzz_1e21_V_per_m2": 2.46, "asymmetry": 0.0, "Vzz_axis": "along c"}, "Np": {"Vzz_1e21_V_per_m2": null}, "F": {"Vzz_1e21_V_per_m2": 2.81, "asymmetry": 0.03}}}, "ground_state": {"method": "r²SCAN+U", "program": "dft", "energy_above_hull_meV_per_atom": 5, "magnetic_order": "ferromagnetic"}, "notes_on_the_results": {"notes": ["In 10²¹ V/m², Vzz comes out as +0.37 (asymmetry 0.00) at Np. That isn't given as a value, since the f shell may be partly filled, and this calculation can't be relied on for which of its orbitals are filled.", "By Löwdin's projections, Ag1's d orbitals hold 9.76 electrons, and dxy + dx²−y² − (dxz + dyz)/2 − dz² is −0.20, with z along the axis of Vzz; Ag2's d orbitals hold 9.79 electrons, and dxy + dx²−y² − (dxz + dyz)/2 − dz² is +0.06, with z along the axis of Vzz. These counts move charge from anions to cations, so they compare only between sites with like neighbours, and to about 0.03 electron. A positive imbalance makes Vzz more positive, but uneven p orbitals, which aren't counted, often outweigh it.", "At F, a coarser mesh of k-points may change the gradient by up to a quarter, or by 0.04 × 10²¹ V/m² where it is small.", "The remaining notes are on the crystal's structure and ground state.", "The electrons with a U may settle in several states, and this is the lowest that a search found in this cell.", "The ground state's Fermi level lies about 0.1 eV below a gap of about 1.8 eV, with 1 hole between them for every 12 atoms.", "The crystal comes out as a metal with its U, which suits insulators: a U favours moments, and an order of charges or orbitals that would open a gap can be missed."]}, "run_times": {"this_property": ["r²SCAN+U single point with electric field gradients, 2 runs (12 atoms, spin-polarised): 34 s (600 k-points) and 69 s (1,024 k-points) on 16 vCPUs (Intel Xeon).", "r²SCAN+U single point (12 atoms, 600 k-points, spin-polarised): 40 s on 16 vCPUs (AMD EPYC).", "Together these used 38 vCPU-minutes."]}}